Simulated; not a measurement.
{"formula": "FeInO3", "space_group": "P6_3/mmc", "property": "refractive index and optical absorption", "method": {"name": "r²SCAN+U by independent particles, moved to HSE06's gap, without excitons, local fields, phonons or spin–orbit coupling", "program": "dft", "known_error": "We have no test on magnets, and in our tests on 54 other crystals with direct gaps over 1.2 eV, it missed the refractive index measured below the gap by 3% on average."}, "notes": ["In a magnet one shift for all transitions is crude, and those within an ion's own shell, which colour many such crystals, are missing. Its magnetic order, with its orbitals, has less symmetry than the given structure, and so adds to any difference between polarisations. Domains, or warmth, would average that part out.", "Spin–orbit coupling, which is left out, may change the gap and this spectrum.", "The onsets share the error of HSE06's gap. In our tests on 44 magnetic insulators of 3d metals, HSE06 missed the measured gap, mostly an edge of absorption, by 0.7 eV on average, and was usually too wide.", "The remaining notes are on the crystal's structure and ground state.", "In our tests on oxides, the gap in r²SCAN with a U missed measured ones by 0.5 eV on average, and was about as often too wide as too narrow.", "r²SCAN+U can choose the wrong magnetic order, or give one to a crystal that really has none."], "caution": "Some of these results are doubtful; see the notes after them.", "structure": {"cell": {"a": 3.342, "c": 12.221}, "sites": [["Fe", "2c", "1/3", "2/3", 0.25], ["In", "2a", 0, 0, 0], ["O", "2b", 0, 0, 0.25], ["O", "4f", "1/3", "2/3", 0.0856]], "relaxed_in": "r²SCAN+U (U = 2.5 eV on Fe)", "starting_structure": "a measured one from the Crystallography Open Database"}, "values": {"refractive_index_at_long_wavelengths": 2.11, "electronic_permittivity": 4.47, "refractive_index_at_589_nm": 2.2, "refractive_index_at_589_nm_by_polarisation": {"across c": 2.2, "along c": 2.21}, "birefringence_at_long_wavelengths": 0.029, "birefringence_at_589_nm": 0.039, "abbe_number": 16, "onset_of_direct_absorption_at_1_per_μm_eV": 3.17, "onset_above_band_gap_eV": 0.1, "onset_of_direct_absorption_at_10_per_μm_eV": 4.12, "direct_absorption_at_589_nm_per_μm": 0, "efficiency_of_an_ideal_solar_cell_0.5_μm_thick_by_direct_absorption_percent": 2.9}, "ground_state": {"method": "r²SCAN+U", "program": "dft", "energy_above_hull_meV_per_atom": 12, "magnetic_order": "antiferromagnetic"}, "notes_on_the_results": {"notes": ["Every transition is moved up by 1.05 eV, which makes the least direct gap 3.11 eV, as in HSE06. The band gap in HSE06 is 3.07 eV, and without phonons nothing is absorbed between the two.", "The transition across r²SCAN+U's least direct gap is forbidden or nearly so: its Kane energy 2|p|²/m is under 0.01 eV. The first transition at that point whose mean Kane energy is 1 eV or more lies 1.16 eV higher.", "The polarisations' onsets lie close together: their spread, from where one reaches 1 per μm to where all do, is 0.03 eV.", "Up to 10 eV, the mean ε₂, smoothed, has peaks of 4.1 at 4.6 eV, 4.3 at 5.2 eV and 4.7 at 6.7 eV.", "Sunlight (AM1.5G) offers 1.5 mA/cm² above the band gap of 3.07 eV, of which a film 500 nm thick on a mirror, with no reflection at its front, absorbs 1.1. With only the radiative loss of a perfect absorber with that gap, a film's efficiency would be 2.9%.", "The order of its spins splits polarisations that the given structure makes alike, so the spread of the onsets is unsure, and the birefringence may owe something to that order.", "The remaining notes are on the crystal's structure and ground state.", "A non-collinear magnetic order, of which none was calculated, is likely to be lower.", "In its magnetic order, a distortion shifts atoms by up to 0.02 Å, which is averaged out in the structure that is given."]}, "run_times": {"this_property": ["HSE06 single point (40 atoms, 18 k-points, spin-polarised): 8.1 min on 16 vCPUs (Intel Xeon).", "r²SCAN+U single point with independent-particle optics, 2 runs (40 atoms, 108 k-points, spin-polarised): 41 s (1 k-point for the optics, 95 empty bands) and 27 min (148 empty bands) on 16 vCPUs (AMD EPYC).", "Together these used 9.5 vCPU-hours."]}}